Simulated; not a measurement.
{"formula": "BaPd(IO3)4", "space_group": "P1", "property": "an insulator's gap by GW with its levels iterated, and r²SCAN's screening held", "method": {"name": "evGW₀, starting from the crystal as relaxed in r²SCAN", "program": "VASP 6.6.1; our DFT code", "as_run": ["evGW₀, by VASP on top of our DFT code's G₀W₀, on the structure that r²SCAN relaxed in our DFT code, without spin–orbit coupling or phonons. The levels in G are iterated, while the orbitals and the screening stay r²SCAN's."], "by_quantity": ["band gap, least direct gap: evGW₀"], "in_general": "The quasiparticle levels are put back into the Green's function until they reproduce themselves, while the orbitals and the screening stay r²SCAN's. That suits s and p semiconductors, and fails where r²SCAN's bands are poor. Spin–orbit coupling and phonons are left out. On nine simple solids it missed measured gaps, with phonons' effect removed, by 0.1 eV on average and 0.4 at worst. Our DFT code calculates the first step and VASP the further cycles. Our own scripts extrapolate the first step in plane waves and k-points, add the cycles' change, and interpolate onto denser bands."}, "notes": ["evGW₀, by VASP on top of our DFT code's G₀W₀, on the structure that r²SCAN relaxed in our DFT code, without spin–orbit coupling or phonons. The levels in G are iterated, while the orbitals and the screening stay r²SCAN's."], "values": {"band_gap_by_evGW₀_in_eV": 4.6, "least_direct_gap_by_evGW₀_in_eV": 4.62}, "structure": {"cell": {"a": 5.835, "b": 7.374, "c": 8.109, "alpha": 105.35, "beta": 94.36, "gamma": 112.66}, "sites": [["Ba", "1a", 0.0008, 0.0003, 0.0003], ["Pd", "1a", 0.2191, 0.9977, 0.4747], ["I", "1a", 0.3011, 0.6928, 0.6898], ["I", "1a", 0.3075, 0.6432, 0.1739], ["I", "1a", 0.6111, 0.3441, 0.848], ["I", "1a", 0.6823, 0.308, 0.3425], ["O", "1a", 0.0326, 0.3955, 0.0943], ["O", "1a", 0.0801, 0.7809, 0.5928], ["O", "1a", 0.111, 0.7894, 0.2356], ["O", "1a", 0.1692, 0.697, 0.8862], ["O", "1a", 0.2919, 0.2109, 0.7066], ["O", "1a", 0.3401, 0.2131, 0.3528], ["O", "1a", 0.424, 0.6436, 0.3865], ["O", "1a", 0.483, 0.3109, 0.0417], ["O", "1a", 0.5765, 0.9396, 0.774], ["O", "1a", 0.6306, 0.6018, 0.8781], ["O", "1a", 0.688, 0.0639, 0.2283], ["O", "1a", 0.8121, 0.3393, 0.5637]], "relaxed_in": "r²SCAN", "starting_structure": "a measured one from the Crystallography Open Database"}, "notes_on_the_results": {"notes": ["Band gap by evGW₀: 4.60 eV, indirect, from the zone-boundary point k = (0, 0, 0.5) to the zone-boundary point k = (0.5, 0, −0.5). The least direct gap is 4.62 eV, at the zone-boundary point k = (0, 0.5, −0.5). Other k-points, in another valley or along a flat band, lie so near an edge in energy that whether the gap is direct is too close to tell. Taken at face value, the valence band is 0.01 eV lower at the zone-boundary point k = (0, 0.5, −0.5) than at the zone-boundary point k = (0, 0, 0.5), and the conduction band is 0.01 eV higher at the zone-boundary point k = (0, 0.5, −0.5) than at the zone-boundary point k = (0.5, 0, −0.5). Here k is in the reciprocal axes of the conventional cell.", "Between the two edge states r²SCAN gives a gap of 2.35 eV, one step of GW from it gives 4.14 and evGW₀ gives 4.60.", "One step keeps only the share Z of the correction, 0.74 at the top and 0.76 at the bottom, and iterating the levels restores part of the rest.", "Convergence: the first step is our DFT code's, extrapolated in its k-mesh and basis, with a remainder that is fitted to higher cutoffs in small cells. What the cycles add to it is VASP's, on 6 k-points with the screening cut off at 100 eV. The numerical error is about ±0.10 eV, its largest part from the first step's extrapolations.", "Spin–orbit coupling narrows r²SCAN's gap by 0.07 eV, which isn't included."], "on_the_method": {"caveats": ["The numerical error is about ±0.10 eV, its largest part from the first step's extrapolations."], "uncertainty_of_the_calculation": {"band gap": "0.1 eV"}}}, "run_times": {"this_calculation": ["Our DFT code, G₀W₀@r²SCAN quasiparticle energies with their ground state, 3 runs (18 atoms): from 35 s (4 k-points, 775 bands, 100 eV screening cutoff) to 78 s (4 k-points, 827 bands, 105 eV screening cutoff) on 4 vCPUs (Intel Xeon), summing to 3.0 min.", "Our DFT code, G₀W₀@r²SCAN quasiparticle energies with their ground state, 2 runs (18 atoms): 36 s (18 k-points, 775 bands, 100 eV screening cutoff) and 38 s (4 k-points, 1,548 bands, 165 eV screening cutoff) on 16 vCPUs (AMD EPYC).", "Our DFT code, G₀W₀@r²SCAN quasiparticle energies with their ground state (18 atoms, 4 k-points, 2,980 bands, 260 eV screening cutoff): 2.5 min on 60 vCPUs (AMD EPYC).", "Our DFT code, r²SCAN single point with band energies, 3 runs (18 atoms, 36 k-points): from 16 s (bands at 2 k-points) to 28 s (bands at 3 k-points) on 4 vCPUs, summing to 71 s.", "Our DFT code, r²SCAN+SOC single point with band energies (18 atoms, 36 k-points, with a search for the band edges over many further k-points): 29 s on 16 vCPUs (AMD EPYC)."]}}